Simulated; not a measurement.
{"formula": "BaZrSi2O7", "space_group": "P2_1/c", "property": "spin–orbit splittings at the band edges", "method": {"name": "r²SCAN with spin–orbit coupling", "program": "dft", "known_error": "In our tests on 11 semiconductors with no atom heavier than tellurium, r²SCAN's split-off energies were typically 5% under the measured ones (in Carrier and Wei, arXiv:cond-mat/0403409), while its gaps are usually too narrow, and its spin splittings have had only one test against measurement (Sakano et al., arXiv:1205.3005)."}, "notes": ["The bands, and so the gap, were made self-consistent with spin–orbit coupling, with no atom moved.", "The crystal has an inversion, which with time reversal keeps every level twofold, so no band's spins are split.", "Coordinates of k are in the reciprocal axes of the conventional cell.", "The remaining notes are on the crystal's structure and ground state.", "The gap in r²SCAN is typically 20 to 30% too narrow, by our tests."], "values": {"r²SCAN_gap_without_the_coupling_eV": 5.47, "r²SCAN_gap_with_the_coupling_eV": 5.46, "valence_top_at": "Γ", "conduction_bottom_at": "near k = (0.25, 0, −0.08)", "valence_spin_splitting_meV": 0, "valence_spin_splitting_coefficient_α_eV_Å": 0, "conduction_spin_splitting_meV": 0, "conduction_spin_splitting_coefficient_α_eV_Å": 0}, "structure": {"cell": {"a": 7.942, "b": 8.282, "c": 10.142, "beta": 111.84}, "sites": [["Ba", "4e", 0.2199, 0.0251, 0.1995], ["Zr", "4e", 0.2432, 0.0131, 0.7539], ["Si", "4e", 0.1752, 0.7114, 0.9589], ["Si", "4e", 0.4452, 0.2448, 0.5454], ["O", "4e", 0.0191, 0.6014, 0.8463], ["O", "4e", 0.1443, 0.5996, 0.4082], ["O", "4e", 0.1879, 0.6946, 0.1209], ["O", "4e", 0.3134, 0.2216, 0.8833], ["O", "4e", 0.3441, 0.1358, 0.6258], ["O", "4e", 0.3673, 0.6504, 0.9451], ["O", "4e", 0.4934, 0.5877, 0.3671]], "relaxed_in": "r²SCAN", "starting_structure": "a guess, made by putting other elements into another crystal's structure, and relaxing or resizing it with learned potentials"}, "ground_state": {"method": "r²SCAN", "program": "dft", "energy_above_hull_meV_per_atom": 0, "magnetic_order": "none"}, "notes_on_the_results": {"notes": ["Without the coupling, neither edge is a threefold level that lies clear of the other bands, so no split-off energy is given."]}, "run_times": {"this_property": ["r²SCAN+SOC single point with band energies (44 atoms, 16 k-points, with a search for the band edges over many further k-points): 52 s on 16 vCPUs (AMD EPYC)."]}}